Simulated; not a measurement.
{"formula": "ZnCr2O4", "space_group": "Fd-3m", "property": "the phonon spectrum, its stability, and the vibrational entropy and zero-point energy", "method": {"name": "harmonic phonons, starting from the crystal as relaxed in r²SCAN+U (U = 1 eV on Cr)", "program": "dft", "settings": {"functional": "PBEsol"}, "run_in": "PBEsol", "as_run": ["The crystal was first relaxed again in that method, from 10.32 to 10.08 Å³ per atom. Its largest moment there is 2.28 μB, where r²SCAN+U gave 2.43.", "The LO–TO splitting is from Born charges and ε∞ found by perturbation theory with PBEsol."], "by_quantity": ["standard entropy: PBEsol, harmonic, at 298 K, on the crystal relaxed again in that", "heat capacity: PBEsol, harmonic, at constant volume, at 298 K, on the crystal relaxed again in that", "highest phonon at Γ without LO–TO splitting: PBEsol, harmonic, on the crystal relaxed again in that"], "in_general": "Force constants come from frozen waves, after relaxing the crystal again if the functional is another, and the LO–TO splitting from Born charges. Anharmonicity is left out, so a structure that heat keeps stable can have imaginary modes. Soft modes depend strongly on the cell, and therefore on the functional. Nine in ten simple crystals' entropies lie within 6% of measured ones (76 tests; CRC Handbook; Robie and Hemingway, 1995). The DFT code gives the forces and Born charges. Our own scripts find the force constants and frequencies at the calculated wavevectors. phonopy interpolates between them, and the scripts sum over its modes."}, "values": {"has_no_imaginary_phonon_by_PBEsol": true, "lowest_optical_phonon_at_Γ_(negative_if_imaginary)_by_PBEsol_in_cm⁻¹": 132, "highest_phonon_at_Γ_without_the_LO_shift_by_PBEsol_in_cm⁻¹": 668, "lowest_phonon_among_the_waves_that_double_the_cell_(negative_if_imaginary)_by_PBEsol_in_cm⁻¹": 98, "most_imaginary_phonon_(negative_or_0_if_there_is_none)_by_PBEsol_in_cm⁻¹": 0, "top_of_the_phonon_spectrum_by_PBEsol_in_cm⁻¹": 681, "mean_phonon_frequency_by_PBEsol_in_cm⁻¹": 387, "ratio_of_the_lowest_phonon_gap's_upper_edge_to_its_lower_(1_if_there_is_no_gap)_by_PBEsol": 1.09, "zero-point_energy_by_PBEsol_in_meV_per_atom": 72.0, "vibrational_entropy_at_298_K_by_PBEsol_in_J/(K·mol_of_atoms)": 16.3, "harmonic_heat_capacity_at_298_K_by_PBEsol_in_J/(K·mol_of_atoms)": 18.4}, "structure": {"origin_choice": 2, "cell": {"a": 8.33}, "sites": [["Zn", "8a", 0.125, 0.125, 0.125], ["Cr", "16d", 0.5, 0.5, 0.5], ["O", "32e", 0.2611, 0.2611, 0.2611]], "relaxed_in": "r²SCAN+U (U = 1 eV on Cr)", "starting_structure": "a measured one from the Crystallography Open Database"}, "notes_on_the_results": {"notes": ["Harmonic phonons with PBEsol, by frozen waves at 4 distinct wavevectors, interpolated by phonopy from a superlattice that is at least 11 Å across. The crystal was first relaxed again in that method, from 10.32 to 10.08 Å³ per atom. Its largest moment there is 2.28 μB, where r²SCAN+U gave 2.43. With its moments it has less symmetry than is printed, which can split modes. The LO–TO splitting is from Born charges and ε∞ found by perturbation theory with PBEsol.", "Structure in PBEsol: {\"group\": \"Fd-3m\", \"origin\": 2, \"cell\": {\"a\": 8.265}, \"sites\": [[\"Zn\", \"8a\", 0.125, 0.125, 0.125], [\"Cr\", \"16d\", 0.5, 0.5, 0.5], [\"O\", \"32e\", 0.2612, 0.2612, 0.2612]]} Neighbours: Zn has 4 O at 1.95 Å [ZnO₄ tetrahedron]. Cr has 6 O at 1.98 Å [CrO₆ octahedron, angles 85 to 95°]. O has 1 Zn at 1.95 Å and 3 Cr at 1.98 Å. The shortest Cr–Cr distance is 2.92 Å, Zn–Cr 3.43 Å and Zn–Zn 3.58 Å.", "Stability: no mode is imaginary at the wavevectors that were calculated, and the interpolation finds none between them, though it can miss a weak instability to a uniform strain.", "At Γ the optical modes are at 132, 171 (×2), 178 (×2), 181, 200, 202 (×2), 265, 291, 308, 346 (×2), 384, 424, 425 (×2), 442, 445, 447, 451 (×2), 468, 470, 476, 481 (×2), 500, 502 (×2), 583, 587 (×2), 600, 606 (×2), 645 and 668 cm⁻¹. That is without the field of a longitudinal wave, which raises no mode above the highest. The whole spectrum's top is 681 cm⁻¹.", "On the zone's boundary, where a wave doubles the cell, the lowest mode at each point is 98 cm⁻¹ at L and 102 cm⁻¹ at X. The softest has 47% of its kinetic energy on Cr, 27% on O and 26% on Zn, and moves the atoms mostly across the wavevector. Cr moves furthest.", "Branches, with each element's share of their kinetic energy: 18 from 0 to 384 cm⁻¹ (50% Cr, 32% Zn, 18% O); 24 from 417 to 681 cm⁻¹ (87% O, 12% Cr). The gap between them is 33 cm⁻¹ wide, and the frequency of its upper edge is 1.09 times that of its lower edge.", "The mean frequency is 387 cm⁻¹. By element it is 189 for Zn, 302 for Cr and 479 for O. At 298 K the root-mean-square displacement along one axis is 0.074 Å for Zn, 0.063 Å for Cr and 0.071 Å for O.", "The zero-point energy is 72.0 meV per atom, and the vibrational free energy, with it, is 51 meV per atom at 298 K, −25 at 600 K and −181 at 1000 K. At 298 K the entropy is 16.3 and the heat capacity at constant volume 18.4 J/(K·mol of atoms), which is 74% of 3R. These leave out anharmonicity, thermal expansion and the spins' part.", "Dispersion: every mode's frequency in cm⁻¹ along three lines from Γ, in the reciprocal axes of the conventional cell, up to the wave that doubles the primitive cell. A point with * is interpolated. At ζ = 0 the modes have the field of a long wave along that line. The moments make some equivalent directions unlike. Each line is only one of those, and its indices don't say how it lies beside the spins' layers.", "Along (ζ, 0, 0), ζ = 0: 0 (×3), 135, 171 (×2), 178 (×2), 181, 200, 202 (×2), 265, 291, 313, 346 (×2), 384, 424, 425 (×2), 442, 445, 447, 451 (×2), 468, 470, 481 (×2), 500, 502 (×2), 561, 583, 587 (×2), 606 (×2), 645, 654, 668; ζ = 1/2*: 68, 73, 137, 156, 161, 162, 164, 164, 187, 214, 216, 227, 274, 280, 295, 316, 327, 354, 428, 431, 432, 437, 448, 452, 457, 459, 461, 464, 481, 490, 514, 514, 529, 559, 577, 577, 591, 598, 609, 633, 634, 666; ζ = 1: 102, 130, 136, 147, 151, 167 (×2), 182, 235, 238 (×2), 263 (×2), 271, 282, 289 (×2), 293, 429, 433, 441 (×2), 447 (×2), 456 (×2), 473, 478, 481, 495, 527, 548, 549, 555 (×2), 566, 579, 606, 614 (×2), 638 (×2).", "Along (ζ, ζ, 0), ζ = 0: 0 (×3), 133, 171, 173, 178, 179, 181, 200, 202 (×2), 265, 291, 310, 346, 349, 384, 424, 425, 425, 442, 445, 447, 451, 451, 468, 470, 479, 481, 498, 500, 502, 562, 583, 587, 587, 602, 606, 645, 660, 668; ζ = 1/2*: 92, 99, 130, 146, 155, 161, 168, 180, 204, 207, 219, 247, 269, 279, 285, 304, 324, 360, 419, 433, 434, 444, 447, 451, 457, 458, 466, 469, 477, 486, 522, 524, 533, 558, 577, 578, 579, 587, 600, 632, 635, 670; ζ = 1: 103, 111, 139, 149, 153, 159, 167, 174, 234, 237, 241, 247, 258, 268, 275, 288, 326, 351, 427, 427, 443, 445, 445, 448, 452, 458, 472, 473, 480, 487, 530, 540, 547, 553, 560, 560, 581, 596, 608, 615, 640, 647.", "Along (ζ, ζ, ζ), ζ = 0: 0 (×3), 133, 171, 174, 178, 180, 181, 200, 202 (×2), 265, 291, 310, 346, 350, 384, 424, 425, 425, 442, 445, 447, 451, 451, 468, 470, 478, 481, 497, 500, 502, 563, 583, 587, 587, 601, 606, 645, 662, 668; ζ = 1/4*: 55, 58, 121, 142, 155, 158, 172, 173, 191, 195, 220, 220, 269, 289, 300, 326, 337, 373, 421, 428, 430, 443, 446, 450, 457, 460, 462, 463, 478, 483, 508, 512, 515, 559, 580, 583, 593, 596, 598, 636, 647, 677; ζ = 1/2: 98, 99, 123, 126, 142, 164, 170, 188, 189, 236, 238, 244, 254, 269, 281, 298, 332, 367, 418, 431, 432, 445, 447, 452, 455, 460, 467, 468, 480, 485, 519, 521, 541, 547, 576, 580, 583, 586, 602, 627, 637, 681."]}, "run_times": {"this_calculation": ["PBEsol single point, 3 runs (28 atoms, spin-polarised): from 59 s (108 k-points) to 82 s (150 k-points) on 4 vCPUs (Intel Xeon), summing to 3.4 min.", "PBEsol single point, 50 runs (spin-polarised): from 35 s (28 atoms, 108 k-points) to 9.9 min (56 atoms, 54 k-points) on 16 vCPUs, summing to 2.3 h.", "PBEsol relaxation (28 atoms, 36 k-points, spin-polarised, 6 steps): 63 s on 16 vCPUs (Intel Xeon).", "PBEsol single point with band energies, 3 runs (28 atoms, 150 k-points, spin-polarised): from 59 s (bands at 66 k-points) to 2.4 min (bands at 23 k-points) on 16 vCPUs, summing to 4.4 min.", "PBEsol DFPT permittivity and Born charges with their ground state (28 atoms, 64 k-points, 64-point k-mesh for the field's response in a reduced basis, spin-polarised): 2.8 min on 16 vCPUs (AMD EPYC).", "phonopy, phonon spectrum and thermal properties from given force constants (14 atoms): 5 s on 4 vCPUs (AMD EPYC).", "phonopy, phonon dispersion from given force constants (14 atoms): 2 s on 4 vCPUs (AMD EPYC).", "Together these used 39 vCPU-hours."]}}